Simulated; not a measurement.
{"formula": "NbCo9Al2", "space_group": "P4/mmm", "property": "magnetocrystalline anisotropy and orbital moments", "method": {"name": "r²SCAN with spin–orbit coupling, in the projected form, by second variation, summed by tetrahedra, without the spins' canting", "program": "dft", "known_error": "On 20 ferromagnetic metals in our tests, given their measured structures and orders, it had the measured easy direction for 16 and the anisotropy constant within a factor of two for 10, but another order can reverse its sign. r²SCAN has no unique form for spins that can tilt. On 60 random magnets with small cells, in the DFT code but with smearing, older PAW data and coarser k-meshes, the spin–orbit part in its multicollinear form, which we trust less, differed from the projected form's by a median of 21%, and had the other sign for 6."}, "notes": ["The anisotropy is for 0 K, and includes the dipolar energy. We haven't tested the orbital moments against measurements.", "An element's sites are numbered as they come in the structure.", "The remaining notes are on the crystal's structure and ground state.", "r²SCAN puts the magnetic metals Cr, Fe and Co too low in energy beside many of their compounds, so one that has been made can seem unstable, most of all where that element is among its competing phases.", "r²SCAN can give a metal moments that are too large, or that the real one lacks, and can choose the wrong order."], "caution": "The crystal's structure or ground state is in some doubt; see the notes after the results.", "structure": {"cell": {"a": 4.011, "c": 8.791}, "sites": [["Nb", "1a", 0, 0, 0], ["Co", "1c", 0.5, 0.5, 0], ["Co", "2e", 0, 0.5, 0.5], ["Co", "2h", 0.5, 0.5, 0.338], ["Co", "4i", 0, 0.5, 0.178], ["Al", "2g", 0, 0, 0.3402]], "relaxed_in": "r²SCAN", "starting_structure": "a guess, made by putting other elements into another crystal's structure, and relaxing or resizing it with learned potentials"}, "values": {"anisotropy_constant_MJ_per_m3": -0.65, "anisotropy_energy_meV_per_magnetic_atom": -0.064, "easy_plane_at_right_angles_to": "c", "direction_is_clear_of_the_k_point_error": true, "field_that_turns_it_out_of_the_plane_T": 1.4, "spin_magnetisation_T": 1.16, "orbital_moments_μB": {"spins along c": {"Co1": 0.073, "Co2": 0.046, "Co3": 0.071, "Co4": 0.046, "Al": -0.002}, "spins along a": {"Co1": 0.076, "Co2": 0.052, "Co3": 0.068, "Co4": 0.054, "Al": -0.001}}}, "ground_state": {"method": "r²SCAN", "program": "dft", "energy_above_hull_meV_per_atom": 89, "magnetic_order": "ferromagnetic"}, "notes_on_the_results": {"notes": ["Spin–orbit coupling is added to the collinear state by second variation. In r²SCAN the spin moments within atomic spheres are Nb −0.17, Co1 1.91, Co2 1.53, Co3 2.11, Co4 1.55, Al −0.05 μB.", "The spins lie in the plane at right angles to c. Along c they cost 0.064 meV per magnetic atom more, so K = −0.65 MJ/m³, to within about 0.02 from the k-points and how they are summed.", "In meV per magnetic atom, the energy along a less that along c is made of −0.070 from spin–orbit coupling in second variation with smearing, +0.000 from removing the smearing and +0.006 from the dipolar fields between the atoms (without a sample's shape). Half the change in each element's spin–orbit energy is Nb +0.002, Co −0.070, Al +0.000. That splits what two elements cause together equally between them, and would add up to the first part if second order were exact.", "Orbital moments are means over a site's atoms, projected on orthogonalised (Löwdin) atomic orbitals, in second variation, and positive where parallel to the atom's spin.", "As a magnet it has no easy axis, and so no magnetic hardness.", "The dipolar part is summed over the spin density of the run without spin–orbit coupling. It leaves out each atom's field on itself, taking an atom to be all the points that lie nearest to it.", "In its projected form, r²SCAN sees the spin density only along the direction that is being tested, so a tilt of the spins away from that direction has no exchange field. Symmetry lets the spins cant when they lie along some of these directions. The projected form leaves out the energy of that canting, which can exceed the whole anisotropy, and reverse its sign.", "The finest k-mesh has 3,240 points. The directions' energies are summed on it by tetrahedra, which have no smearing but converge more slowly with the k-mesh. The density, the spin and orbital moments and the elements' shares have a Gaussian smearing of 0.1 eV. The PAW data and the cutoff, of 561 eV, are the defaults of the DFT code.", "The remaining notes are on the crystal's structure and ground state.", "The crystal's relaxation moved far from the starting structure."]}, "run_times": {"this_property": ["r²SCAN single point (12 atoms, 405 k-points, spin-polarised): 41 s on 4 vCPUs (Intel Xeon).", "NumPy and SciPy, dipolar sum over the spin density: 8 s on 4 vCPUs (Intel Xeon).", "r²SCAN single point with force-theorem magnetic anisotropy, continued from the converged state (12 atoms, 405 k-points, 3,240-point k-mesh for the non-self-consistent bands, spin-polarised): 8.4 min on 4 vCPUs (Intel Xeon).", "Together these used 37 vCPU-minutes."]}}